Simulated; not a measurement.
{"molecule": "SiF3(NEtMe)", "what": "How (ethylmethylamino)trifluorosilane ionises, takes up an electron and breaks into ions, in the gas", "formula": "C3H8F3NSi", "ligands": {"NEtMe": "ethylmethylamido"}, "about": "Each species is calculated as one molecule in vacuum, in its lowest form found. Molecules are chosen to fill series, and some have never been made.", "series": ["The ions of Si(NEtMe)X3, in the gas", "The ions of SiF3X, in the gas", "Ions by the loss of X from Si(NEtMe)X3, in the gas", "Ions by the loss of F from SiF3X, in the gas", "Ions by the loss of NEtMe from Si(NEtMe)X3, in the gas", "Ions by the loss of X from SiF3X, in the gas"], "method": {"program": "PySCF 2.15.1, with density fitting. Our own code converges most of its orbitals, by direct minimisation, moves the atoms, and does some of its sums in a faster order.", "structures": "Relaxed in ωB97X-D3(BJ) and def2-TZVP (def2-SVP on C and H past 12 atoms), with core potentials beyond Kr, and with diffuse s and p functions for an anion. Differences of its forces gave the harmonic vibrations. Hirshfeld's charges and spins rest on spherical, spin-restricted Hartree–Fock atoms in their ground configurations, with fractional fillings.", "search": "A neutral's shapes, conformers and spins were searched with the learned potential OrbMol-v2, and then with DFT. Each ion was relaxed in its likely spins, first in def2-SVP, from the neutral's structure, from forms that the potential proposed and, with up to 8 atoms, from stretched and bent ones. It's the lowest form that any start reached, even if its bonds changed. Other isomers weren't searched for, and may lie lower.", "energies": "Differences of single points on those structures, with all electrons and scalar relativity (X2C), in x2c-TZVPPall with diffuse s, p and d functions (on H, x2c-TZVPall with a diffuse s). Each electronic state is the lowest found in ωB97X-D3(BJ), and the other methods start from it. Open shells are unrestricted, and so is a singlet where that was found to lower it. The main method is ωB97M-V, whose VV10 term is added after convergence, and B2GP-PLYP is a double hybrid. Each species has the spin that is lowest in ωB97M-V, unless all three other functionals put another lower. PBE0, and r²SCAN more so, tend to spread a hole or an extra electron too widely, which makes such ions too stable. An anion counts only if it holds its electron, in ωB97M-V and at its own structure, since the energy of one that doesn't depends on the basis.", "CCSD(T)": "On BHandHLYP's determinant of the same state, in x2c-QZVPPall with diffuse s to f functions (on H, x2c-TZVPPall with diffuse s and p). The empty orbitals are cut to the natural ones with fillings over about 10⁻⁴, and MP2 adds the rest. The valence is correlated, with the outer core of groups 1 to 12 and the filled d shell of groups 13 and 14. It isn't extrapolated to a complete basis.", "shared_terms": "Every method's value includes the same spin–orbit shift, from two-component X2C with Boettger's screening, in a split-valence basis, with 30% exact and 70% non-collinear Slater exchange, whose spin part is scaled where a transition metal's spin would otherwise change. In tests that scaling itself lowered a state by up to 0.14 eV (2% of an ionisation energy), and which states had it isn't recorded. The shift can also miss much of a degenerate level's lowering, which matters most in small radicals of heavy metals. Adiabatic values and thresholds are for 0 K, with the same unscaled zero-point energies. Vertical ones have none. An affinity is positive where the anion lies below the neutral.", "neutrals_whose_search_was_refined_in_PBE0-D3(BJ)_in_dft": ["SiF3(NEtMe)", "SiF2(NEtMe)", "SiF3", "NEtMe"]}, "checks_against_measurements": ["On 58 measured vertical ionisation energies of main-group molecules (all closed-shell, and mostly halides, hydrides and organics), ωB97M-V is off by a mean of 0.14 eV (1.3%), which passes the limit of 3% that was set beforehand, as do its trends. It had no case like this one, so this counts as unchecked.", "On 34 measured adiabatic ionisation energies of main-group molecules (mostly small hydrides, halides and alkyls, and none of Ga, In, Sn or Zn), ωB97M-V is off by a mean of 0.16 eV (1.6%), which passes the limit of 3% that was set beforehand, as do its trends. It had no case like this one, so this counts as unchecked.", "On 16 measured thresholds of dissociative ionisation (of halomethanes, three hydrides and three carbonyls), ωB97M-V is off by a mean of 0.25 eV (2.1%), which passes the limit of 3% that was set beforehand, as do its trends. It had no case like this one, so this counts as unchecked.", "Vertical affinities and the other thresholds have no check of their own."], "check_of_the_search": "120 of these molecules, of up to 25 atoms, were drawn at random and calculated again from other starts, with twice the search. Of 63 main-group ones, 59 kept their ionisation energies and adiabatic affinity within 0.05 eV (about 0.5% of an ionisation energy), and in 1 a value changed by over 0.2 eV or only one search found the ion. Of 57 with a transition metal, 54 kept their ionisation energies and adiabatic affinity within 0.05 eV (about 0.5% of an ionisation energy), and in none a value changed by over 0.2 eV or only one search found the ion.", "check_in_a_second_code": "Psi4 1.11 repeated ωB97M-V's single points for 56 small molecules drawn at random, from its own first guess and with no search for the electronic state. Of 99 adiabatic ionisation energies and affinities, 88 agree within 0.02 eV (about 0.2% of an ionisation energy, or 1% of an affinity), and 9 differ by over 0.1 eV. In 8 of those Psi4's total energies are the higher, as they would be if it stopped in a higher state. The median difference is 0.3 meV. ", "ionisation": {"vertical_ionisation_energy": {"eV": {"ωB97M-V": 9.4, "PBE0-D3(BJ)": 9.24, "r²SCAN-D4": 9.09, "B2GP-PLYP-D3(BJ)": 9.41, "CCSD(T)": 9.51}, "agreement": "They agree on its sign, and span 0.42 eV (4% of ωB97M-V's).", "of_which_eV": {"spin–orbit": 0.0}}, "adiabatic_ionisation_energy": {"eV": {"ωB97M-V": 8.8, "PBE0-D3(BJ)": 8.65, "r²SCAN-D4": 8.51, "B2GP-PLYP-D3(BJ)": 8.79, "CCSD(T)": 8.88}, "agreement": "They agree on its sign, and span 0.37 eV (4% of ωB97M-V's).", "of_which_eV": {"zero-point": -0.04, "spin–orbit": 0.0}}, "the_ion's_relaxation_from_the_neutral's_structure_in_ωB97M-V_eV": -0.55, "the_orbital_that_is_emptied_in_ωB97M-V": {"percent_on": {"N 2p": 68, "H 1s": 13, "C 2p": 10}, "rms_radius_Å": 1.5, "without_that_electron_it_is_a": "doublet"}}, "attachment": {"notes": ["At the neutral's structure, SiF3(NEtMe)⁻ isn't bound in these calculations, so no vertical affinity is given.", "No form of SiF3(NEtMe)⁻ was found that holds its electron and lies less than 1 eV above SiF3(NEtMe), in ωB97X-D3(BJ) and without zero-point energy.", "With its dipole of 3.0 D in ωB97M-V, the neutral may hold an electron very weakly at its own structure, farther out than these bases reach."]}, "breaking": {"a_threshold_is": "The least energy that an electron has to bring, for two parts at rest in their lowest forms. An ion can appear later than that, since no barrier or rate of breaking is calculated, and attachment happens only at the molecule's resonances, which aren't calculated either. A negative threshold means that the step gives out energy. To break a bond into neutrals or an ion pair, an electron usually has to excite the molecule first, which can take several eV more than the energy given. Only the breaks that are listed were calculated, and another, such as one within a ligand or the loss of H2 or HX, may need less.", "breaks": [{"parts": [{"species": "SiF2(NEtMe)", "name": "(ethylmethylamido)difluorosilicon", "spins": {"SiF2(NEtMe)": "doublet", "SiF2(NEtMe)⁺": "singlet", "SiF2(NEtMe)⁻": "singlet"}, "in_ωB97M-V_eV": {"adiabatic ionisation energy": 6.92, "adiabatic electron affinity": 1.9}}, {"species": "F", "name": "fluorine atom", "spins": {"F": "doublet", "F⁺": "triplet", "F⁻": "singlet"}, "in_ωB97M-V_eV": {"adiabatic ionisation energy": 17.43, "adiabatic electron affinity": 3.34}}], "thresholds": [{"bond dissociation energy at 0 K": "SiF3(NEtMe) → SiF2(NEtMe) + F", "eV": {"ωB97M-V": 7.01, "PBE0-D3(BJ)": 6.71, "r²SCAN-D4": 6.8, "B2GP-PLYP-D3(BJ)": 6.92, "CCSD(T)": 7.05}, "agreement": "They agree on its sign, and span 0.34 eV (5% of ωB97M-V's).", "of_which_eV": {"zero-point": -0.11, "spin–orbit": 0.0}}, {"dissociative ionisation": "e⁻ + SiF3(NEtMe) → SiF2(NEtMe)⁺ + F + 2 e⁻", "eV": {"ωB97M-V": 13.93, "PBE0-D3(BJ)": 13.82, "r²SCAN-D4": 13.93, "B2GP-PLYP-D3(BJ)": 13.89, "CCSD(T)": 14.02}, "agreement": "They agree on its sign, and span 0.20 eV (1% of ωB97M-V's).", "of_which_eV": {"zero-point": -0.06, "spin–orbit": 0.0}, "dissociation_energy_of_SiF3(NEtMe)⁺_into_these_in_ωB97M-V_eV": 5.13}, {"dissociative ionisation": "e⁻ + SiF3(NEtMe) → SiF2(NEtMe) + F⁺ + 2 e⁻", "eV": {"ωB97M-V": 24.44, "PBE0-D3(BJ)": 24.14, "r²SCAN-D4": 24.32, "B2GP-PLYP-D3(BJ)": 24.29, "CCSD(T)": 24.38}, "agreement": "They agree on its sign, and span 0.30 eV (1% of ωB97M-V's).", "of_which_eV": {"zero-point": -0.11, "spin–orbit": 0.0}, "dissociation_energy_of_SiF3(NEtMe)⁺_into_these_in_ωB97M-V_eV": 15.64}, {"dissociative attachment": "e⁻ + SiF3(NEtMe) → SiF2(NEtMe)⁻ + F", "eV": {"ωB97M-V": 5.11, "PBE0-D3(BJ)": 5.06, "r²SCAN-D4": 5.24, "B2GP-PLYP-D3(BJ)": 5.25, "CCSD(T)": 5.26}, "agreement": "They agree on its sign, and span 0.20 eV (4% of ωB97M-V's).", "of_which_eV": {"zero-point": -0.18, "spin–orbit": 0.0}}, {"dissociative attachment": "e⁻ + SiF3(NEtMe) → SiF2(NEtMe) + F⁻", "eV": {"ωB97M-V": 3.67, "PBE0-D3(BJ)": 3.49, "r²SCAN-D4": 3.51, "B2GP-PLYP-D3(BJ)": 3.57, "CCSD(T)": 3.71}, "agreement": "They agree on its sign, and span 0.22 eV (6% of ωB97M-V's).", "of_which_eV": {"zero-point": -0.11, "spin–orbit": 0.0}}, {"ion pair": "e⁻ + SiF3(NEtMe) → SiF2(NEtMe)⁺ + F⁻ + e⁻", "eV": {"ωB97M-V": 10.59, "PBE0-D3(BJ)": 10.6, "r²SCAN-D4": 10.64, "B2GP-PLYP-D3(BJ)": 10.53, "CCSD(T)": 10.67}, "agreement": "They agree on its sign, and span 0.14 eV (1% of ωB97M-V's).", "of_which_eV": {"zero-point": -0.06, "spin–orbit": 0.0}}]}, {"parts": [{"species": "SiF3", "name": "silicon trifluoride", "spins": {"SiF3": "doublet", "SiF3⁺": "singlet", "SiF3⁻": "singlet"}, "in_ωB97M-V_eV": {"adiabatic ionisation energy": 9.0, "adiabatic electron affinity": 2.54}}, {"species": "NEtMe", "name": "ethylmethylaminyl radical", "spins": {"NEtMe": "doublet", "NEtMe⁺": "singlet", "NEtMe⁻": "singlet"}, "in_ωB97M-V_eV": {"adiabatic ionisation energy, to NEtMe⁺ (rearranged)": 5.19, "adiabatic electron affinity": 0.57}, "notes": ["NEtMe⁺ has 1 stretched or broken C–H bond (1.97 Å) and 1 new N–H contact at a bonding distance (1.02 Å).", "In the search's def2-SVP, the lowest form with the neutral's bonds is a triplet 3.6 eV higher, which may not be a minimum."]}], "thresholds": [{"bond dissociation energy at 0 K": "SiF3(NEtMe) → SiF3 + NEtMe", "eV": {"ωB97M-V": 4.56, "PBE0-D3(BJ)": 4.3, "r²SCAN-D4": 4.15, "B2GP-PLYP-D3(BJ)": 4.49, "CCSD(T)": 4.59}, "agreement": "They agree on its sign, and span 0.44 eV (10% of ωB97M-V's).", "of_which_eV": {"zero-point": -0.19, "spin–orbit": 0.0}}, {"dissociative ionisation": "e⁻ + SiF3(NEtMe) → SiF3⁺ + NEtMe + 2 e⁻", "eV": {"ωB97M-V": 13.57, "PBE0-D3(BJ)": 13.53, "r²SCAN-D4": 13.4, "B2GP-PLYP-D3(BJ)": 13.59, "CCSD(T)": 13.66}, "agreement": "They agree on its sign, and span 0.26 eV (2% of ωB97M-V's).", "of_which_eV": {"zero-point": -0.15, "spin–orbit": 0.0}, "dissociation_energy_of_SiF3(NEtMe)⁺_into_these_in_ωB97M-V_eV": 4.76}, {"dissociative ionisation": "e⁻ + SiF3(NEtMe) → SiF3 + NEtMe⁺ (rearranged) + 2 e⁻", "eV": {"ωB97M-V": 9.75, "PBE0-D3(BJ)": 9.57, "r²SCAN-D4": 9.52, "B2GP-PLYP-D3(BJ)": 9.66, "CCSD(T)": 9.8}, "agreement": "They agree on its sign, and span 0.28 eV (3% of ωB97M-V's).", "of_which_eV": {"zero-point": -0.06, "spin–orbit": 0.0}, "dissociation_energy_of_SiF3(NEtMe)⁺_into_these_in_ωB97M-V_eV": 0.95}, {"dissociative attachment": "e⁻ + SiF3(NEtMe) → SiF3⁻ + NEtMe", "eV": {"ωB97M-V": 2.02, "PBE0-D3(BJ)": 2.01, "r²SCAN-D4": 1.99, "B2GP-PLYP-D3(BJ)": 2.18, "CCSD(T)": 2.2}, "agreement": "They agree on its sign, and span 0.21 eV (10% of ωB97M-V's).", "of_which_eV": {"zero-point": -0.23, "spin–orbit": 0.0}}, {"dissociative attachment": "e⁻ + SiF3(NEtMe) → SiF3 + NEtMe⁻", "eV": {"ωB97M-V": 3.99, "PBE0-D3(BJ)": 3.8, "r²SCAN-D4": 3.65, "B2GP-PLYP-D3(BJ)": 3.92, "CCSD(T)": 3.96}, "agreement": "They agree on its sign, and span 0.34 eV (9% of ωB97M-V's).", "of_which_eV": {"zero-point": -0.27, "spin–orbit": 0.0}}, {"ion pair": "e⁻ + SiF3(NEtMe) → SiF3⁻ + NEtMe⁺ (rearranged) + e⁻", "eV": {"ωB97M-V": 7.21, "PBE0-D3(BJ)": 7.28, "r²SCAN-D4": 7.36, "B2GP-PLYP-D3(BJ)": 7.35, "CCSD(T)": 7.42}, "agreement": "They agree on its sign, and span 0.21 eV (3% of ωB97M-V's).", "of_which_eV": {"zero-point": -0.1, "spin–orbit": 0.0}}]}], "notes": ["In ωB97M-V the lowest dissociative ionisation here is e⁻ + SiF3(NEtMe) → SiF3 + NEtMe⁺ (rearranged) + 2 e⁻, at 9.75 eV. It's the lowest in the other methods too.", "Of the thresholds given, the lowest whose ion keeps its own bonds is e⁻ + SiF3(NEtMe) → SiF3⁺ + NEtMe + 2 e⁻, at 13.57 eV.", "In ωB97M-V the lowest dissociative attachment here is e⁻ + SiF3(NEtMe) → SiF3⁻ + NEtMe, at 2.02 eV. It's the lowest in the other methods too."]}, "structures": [{"species": "SiF3(NEtMe)", "spin": "singlet", "in_ωB97X-D3(BJ)": {"parts": [{"part": "Si", "count": 1, "Hirshfeld_charge_e": 0.59}, {"part": "F", "count": 3, "distances_Å": {"Si–F": 1.583}, "Hirshfeld_charge_e": -0.19}, {"part": "NEtMe", "count": 1, "distances_Å": {"Si–N": 1.673}, "Hirshfeld_charge_e": -0.02}], "angles_degrees": {"F–Si–F": [105, 106, 109], "F–Si–N": [110, 116]}, "zero_point_energy_eV": 3.317, "atoms_Å": "Si 0.000 0.000 0.000; F 0.996 0.879 0.861; F -0.264 0.709 -1.390; F 0.809 -1.323 -0.344; C -1.535 -1.942 2.648; C -1.457 -0.466 2.263; N -1.441 -0.226 0.820; C -2.694 -0.477 0.120; H -2.454 -2.414 2.267; H -1.533 -2.055 3.744; H -0.674 -2.497 2.242; H -2.312 0.086 2.694; H -0.550 -0.016 2.698; H -2.985 -1.541 0.142; H -3.506 0.113 0.579; H -2.610 -0.170 -0.932"}}, {"species": "SiF3(NEtMe)⁺", "spin": "doublet", "⟨S²⟩_in_ωB97M-V": 0.75, "starts_relaxed": {"by the learned potential": 24, "by DFT": 3}, "in_ωB97X-D3(BJ)": {"parts": [{"part": "Si", "count": 1, "Hirshfeld_charge_e": 0.72, "Hirshfeld_spin": 0.04}, {"part": "F", "count": 3, "distances_Å": {"Si–F": 1.556}, "Hirshfeld_charge_e": -0.14, "Hirshfeld_spin": 0.01}, {"part": "NEtMe", "count": 1, "distances_Å": {"Si–N": 1.802}, "Hirshfeld_charge_e": 0.69, "Hirshfeld_spin": 0.94}], "angles_degrees": {"F–Si–F": [112, 113], "F–Si–N": [105, 106]}, "zero_point_energy_eV": 3.277, "atoms_Å": "Si 0.000 0.000 0.000; F -0.627 -0.474 1.343; F -1.002 -0.036 -1.189; F 1.350 -0.707 -0.307; C -1.766 2.816 0.447; C -0.419 2.786 -0.305; N 0.417 1.736 0.241; C 1.536 2.094 1.078; H -2.323 1.875 0.329; H -1.616 3.020 1.517; H -2.371 3.625 0.014; H -0.598 2.553 -1.368; H 0.112 3.744 -0.219; H 2.002 1.211 1.533; H 1.191 2.802 1.854; H 2.277 2.631 0.455"}}], "run_times": ["ωB97X-D3(BJ) relaxations of a neutral species, with its vibrations, and its single points in four functionals and with spin–orbit coupling, and its ions at that structure, its Hartree–Fock orbitals and its dipole in small fields, in PySCF, 2 runs (15 to 16 atoms): 584 to 799 s each on 8 vCPUs (AMD EPYC).", "CCSD(T) in a quadruple-zeta basis, in PySCF, 3 runs (16 atoms): 490 to 2,665 s each on 32 vCPUs (AMD EPYC).", "search over the ions' shapes, conformers and spins, with the learned potential OrbMol-v2, 4 runs (4 to 16 atoms): 16 to 121 s each on 4 vCPUs (AMD EPYC).", "ωB97X-D3(BJ) relaxations of a cation, with its vibrations, and its single points in four functionals and with spin–orbit coupling, in PySCF, 2 runs (15 to 16 atoms): 508 to 648 s each on 8 vCPUs (AMD EPYC).", "ωB97X-D3(BJ) relaxations of an anion, in PySCF (16 atoms): 522 s on 8 vCPUs (AMD EPYC).", "CCSD(T) in a quadruple-zeta basis, in PySCF, 6 runs (15 atoms): 500 to 3,866 s each on 16 vCPUs (AMD EPYC, Intel Xeon).", "ωB97X-D3(BJ) relaxations of an anion, with its vibrations, and its single points in four functionals and with spin–orbit coupling, in PySCF (15 atoms): 695 s on 8 vCPUs (AMD EPYC).", "ωB97X-D3(BJ) relaxations of a neutral species, with its vibrations, and its single points in four functionals and with spin–orbit coupling, and its ions at that structure, its Hartree–Fock orbitals and its dipole in small fields, in PySCF, 3 runs (1 to 12 atoms): 14 to 809 s each on 4 vCPUs (AMD EPYC, Intel Xeon).", "CCSD(T) in a quadruple-zeta basis, in PySCF, 3 runs (1 atoms): 7 to 8 s each on 4 vCPUs (AMD EPYC).", "ωB97X-D3(BJ) relaxations of a cation, with its vibrations, and its single points in four functionals and with spin–orbit coupling, in PySCF, 3 runs (1 to 12 atoms): 10 to 528 s each on 4 vCPUs (AMD EPYC).", "ωB97X-D3(BJ) relaxations of an anion, with its vibrations, and its single points in four functionals and with spin–orbit coupling, in PySCF, 3 runs (1 to 12 atoms): 13 to 595 s each on 4 vCPUs (AMD EPYC, Intel Xeon).", "CCSD(T) in a quadruple-zeta basis, in PySCF, 6 runs (4 to 12 atoms): 38 to 526 s each on 8 vCPUs (AMD EPYC)."]}